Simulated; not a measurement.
{"formula": "Ni9S8", "space_group": "Fm-3m", "property": "optical response and colour of a metal", "method": {"name": "r²SCAN", "program": "dft", "known_error": "In our tests on 21 metals, its reflectance near 633 nm missed the measured one by 4 percentage points in the median, but by 19 to 28 in copper, TiN and AuAl₂, and in an earlier test by 38 in VN."}, "notes": ["The spectrum is that of independent particles, without local fields or spin–orbit coupling. The free electrons' damping isn't calculated, but taken as 0.1 eV. The transitions between bands are smeared by 0.1 eV, and their lifetimes, which would smooth peaks and dips, are left out.", "A reflectance is a flat surface's at normal incidence, and the colour is that of its mirror reflection in daylight. They and ε are means over polarisations. The film is free-standing and has that mean ε, and the sunlight is AM1.5G. The sphere is far smaller than the wavelength, and a value for a range is a mean over photon energy.", "These are the figures of the magnetic order that is given, and can change much with that order. The plasma energy and colour can be far off if the moments are false.", "The lowest plasmon is taken as the first energy at which ε₁ rises through zero with an ε₂ under 2, or under 5 if that zero is sharp. The strongest peak of energy loss can lie far higher.", "The remaining notes are on the crystal's structure and ground state.", "r²SCAN can give a metal moments that are too large, or that the real one lacks, and can choose the wrong order."], "caution": "The crystal's structure or ground state is in some doubt; see the notes after the results.", "values": {"unscreened_plasma_energy_of_free_electrons_eV": 2.91, "lowest_plasmon_eV": 3.84, "interband_onset_eV": null, "width_of_clear_window_above_plasmon_eV": 0.0, "reflectance_percent": {"450 nm": 55, "550 nm": 58, "633 nm": 52, "650 nm": 52}, "permittivity_at_633_nm": {"ε1": -0.77, "ε2": 17}, "interband_ε2": {"0.5 eV": 75, "0.75 eV": 33, "1 eV": 18, "1.25 eV": 14, "1.5 eV": 13, "2 eV": 17, "3 eV": 5.1, "5 eV": 6.6}, "plasmonic_quality_−ε1/ε2_at_633_nm": 0.04, "colour_CIELAB": {"L*": 80, "a*": -5, "b*": 2, "C*": 6}, "sunlight_absorbed_by_an_opaque_piece_percent": 43, "daylight_through_a_10_nm_film_percent": 29, "absorption_of_a_small_sphere_in_water_um2_per_um3": {"400 to 700 nm": 30, "700 to 1350 nm": 8.6}, "mean_interband_ε2_from_800_to_2500_nm": 25}, "structure": {"cell": {"a": 10.006}, "sites": [["Ni", "4a", 0, 0, 0], ["Ni", "32f", 0.3731, 0.3731, 0.3731], ["S", "8c", 0.25, 0.25, 0.25], ["S", "24e", 0.2428, 0, 0]], "relaxed_in": "r²SCAN", "starting_structure": "a guess, made by putting other elements into another crystal's structure, and relaxing or resizing it with learned potentials"}, "ground_state": {"method": "r²SCAN", "program": "dft", "energy_above_hull_meV_per_atom": 26, "magnetic_order": "ferromagnetic"}, "notes_on_the_results": {"notes": ["The mean ε₁ first rises through zero at 1.49 eV, but with an ε₂ of 13 that is too damped to count as a plasmon. The lowest zero that is sharp, or has little loss, is the plasmon at 3.84 eV.", "Up to 8 eV, the mean ε₂ of the transitions between bands has local peaks of 17 at 1.9 eV and 6.8 at 5.2 eV. It is already over 1 at 0.3 eV, the lowest energy that is looked at, so no onset is given. But it falls under 1 higher up. Counting only energies below 5 eV, it stays there longest from 4.00 eV, and that stretch ends at 4.22 eV. It is over 1 at the plasmon, so no clear window, in which it would stay under 1, opens there.", "Between 0.5 and 5 eV, a small sphere of it in water absorbs with its most prominent peak at 3.58 eV, where its cross-section for each volume is 88 μm² per μm³ and ε is −1.5 + 3.1i. The sphere's plasmon needs ε₁ near −3.5 and a small ε₂.", "The remaining notes are on the crystal's structure and ground state.", "Another structure of this formula, one from the Materials Project in space group C222, lies 9 meV per atom below the crystal."]}, "run_times": {"this_property": ["r²SCAN single point with independent-particle optics (17 atoms, 432 k-points, 232 bands, k·p interpolation between the k-points, spin-polarised): 37 s on 16 vCPUs (AMD EPYC)."]}}